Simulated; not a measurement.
{"formula": "La3Zr7Ir4", "space_group": "C2/m", "property": "optical response and colour of a metal", "method": {"name": "r²SCAN", "program": "dft", "known_error": "In our tests on 21 metals, its reflectance near 633 nm missed the measured one by 4 percentage points in the median, but by 19 to 28 in copper, TiN and AuAl₂, and in an earlier test by 38 in VN."}, "notes": ["The spectrum is that of independent particles, without local fields or spin–orbit coupling. The free electrons' damping isn't calculated, but taken as 0.1 eV. The transitions between bands are smeared by 0.1 eV, and their lifetimes, which would smooth peaks and dips, are left out.", "A reflectance is a flat surface's at normal incidence, and the colour is that of its mirror reflection in daylight. They and ε are means over polarisations. The film is free-standing and has that mean ε, and the sunlight is AM1.5G. The sphere is far smaller than the wavelength, and a value for a range is a mean over photon energy.", "r²SCAN misplaces the f levels of La, so the transitions from or to them are unreliable.", "The lowest plasmon is taken as the first energy at which ε₁ rises through zero with an ε₂ under 2, or under 5 if that zero is sharp. The strongest peak of energy loss can lie far higher. Over 8 eV ε₁ often grazes zero, so the plasmon can be many eV wide, and another zero could have counted. Its energy hasn't been tested against measurement."], "structure": {"cell": {"a": 17.165, "b": 4.565, "c": 10.422, "beta": 126.64}, "sites": [["La", "2a", 0, 0, 0], ["La", "4i", 0.3092, 0, 0.3107], ["Zr", "2c", 0, 0, 0.5], ["Zr", "4i", 0.1627, 0, 0.425], ["Zr", "4i", 0.3057, 0, 0.9608], ["Zr", "4i", 0.4958, 0, 0.7078], ["Ir", "4i", 0.1151, 0, 0.8508], ["Ir", "4i", 0.3378, 0, 0.7113]], "relaxed_in": "r²SCAN", "starting_structure": "a calculated one from the Alexandria database"}, "values": {"unscreened_plasma_energy_of_free_electrons_eV": 2.23, "least_unscreened_plasma_energy_over_polarisations_eV": 2.07, "polarisation_of_plasmon_and_onset": "in the direction in which the crystal conducts best", "lowest_plasmon_eV": 13.62, "interband_onset_eV": null, "reflectance_percent": {"450 nm": 46, "550 nm": 52, "633 nm": 57, "650 nm": 58}, "permittivity_at_633_nm": {"ε1": -3.0, "ε2": 21}, "interband_ε2": {"0.5 eV": 88, "0.75 eV": 56, "1 eV": 44, "1.25 eV": 33, "1.5 eV": 27, "2 eV": 20, "3 eV": 15, "5 eV": 10}, "plasmonic_quality_−ε1/ε2_at_633_nm": 0.14, "colour_CIELAB": {"L*": 77, "a*": 2, "b*": 6, "C*": 6}, "sunlight_absorbed_by_an_opaque_piece_percent": 42, "daylight_through_a_10_nm_film_percent": 26, "width_of_hyperbolic_range_eV": 0.0, "absorption_of_a_small_sphere_in_water_um2_per_um3": {"400 to 700 nm": 15, "700 to 1350 nm": 4.9}, "mean_interband_ε2_from_800_to_2500_nm": 46}, "ground_state": {"method": "r²SCAN", "program": "dft", "energy_above_hull_meV_per_atom": 83, "magnetic_order": "none"}, "notes_on_the_results": {"notes": ["The free electrons' plasma energy is 2.23 eV (2.5 along b, 2.1 at 27° from a and 2.1 at 10° from c). The plasmon is given for light polarised in the direction in which the crystal conducts best. That polarisation's ε₁ first rises through zero at 1.66 eV, but with an ε₂ of 25 that is too damped to count as a plasmon. The lowest zero that is sharp, or has little loss, is the plasmon at 13.62 eV.", "For light polarised in the direction in which the crystal conducts best, the ε₂ of the transitions between bands is already over 1 at 0.3 eV, the lowest energy that is looked at, so no onset is given. A clear window, in which it stays under 1 just above the plasmon, is looked for only where the plasmon lies under 5 eV.", "The absorption of a small sphere of it in water has no strong, clear peak between 0.5 and 5 eV, but rises to 52 μm² per μm³ by 5 eV. The sphere's plasmon needs ε₁ near −3.5 and a small ε₂.", "From 3.02 eV to 3.54 eV, ε₁ is negative for one polarisation and positive for another, and that is the widest of several such stretches. But to count as hyperbolic it has to be larger in size than ε₂ in both, and no such range is 0.05 eV wide. Within that stretch it comes nearest at 3.44 eV, where ε is −0.31 + 13i at 59° from a and 2.0 + 13i at 23° from c."]}, "run_times": {"this_property": ["r²SCAN single point with independent-particle optics (14 atoms, 225 k-points, 277 bands, k·p interpolation between the k-points): 5.8 min on 16 vCPUs (Intel Xeon)."]}}